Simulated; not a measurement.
{"formula": "SrFeTeO6", "space_group": "C2", "property": "effective masses", "method": {"name": "r²SCAN+U without spin–orbit coupling or phonons, as the bare bands' conductivity masses, averaged over each edge's carriers at 300 K", "program": "The DFT code and BoltzTraP2 26.3.1"}, "notes": ["A carrier's mass is the harmonic mean over directions.", "The distance to the next band is the least at one k-point, among the states within 0.1 eV of the edge.", "A density-of-states mass is that of one band with both spins which would hold as many carriers.", "The moments are held in their order, which a real crystal may have lost at 300 K. Another order, even of nearly the same energy, can halve or double a heavy mass.", "These masses can depend strongly on the U, and with the same U two codes differed by a quarter in one of our tests. Real carriers in such a crystal may hop as small polarons, which are left out.", "Coordinates of k are in the reciprocal axes of the conventional cell.", "The remaining notes are on the crystal's structure and ground state.", "In our tests on oxides, the gap in r²SCAN with a U missed measured ones by 0.5 eV on average, and was about as often too wide as too narrow.", "r²SCAN+U can choose the wrong magnetic order, or give one to a crystal that really has none."], "caution": "Some of these results are doubtful; see the notes after them.", "values": {"electron_mass_mₑ": 2.5, "electron_masses_by_direction_mₑ": {"at 15° from the normal to the bc plane": 1.4, "along b": 3.3, "at 15° from c": 5.3}, "electron_density_of_states_mass_mₑ": 1.8, "effective_density_of_conduction_states_at_300_K_per_cm3": 6e+19, "conduction_bottom_at": "zone-boundary point k = (0, 1, 0.5)", "distance_to_the_next_conduction_band_of_its_spin_eV": 3.89, "distance_to_the_conduction_bottom_of_the_other_spin_eV": 1.25, "hole_mass_mₑ": 6.7, "hole_masses_by_direction_mₑ": {"at 2° from a": 3.4, "along b": 9.2, "at 2° from the normal to the ab plane": 22}, "hole_density_of_states_mass_mₑ": 5.8, "effective_density_of_valence_states_at_300_K_per_cm3": 3.5e+20, "valence_top_at": "Γ", "distance_to_the_next_valence_band_of_its_spin_eV": 0.95, "distance_to_the_valence_top_of_the_other_spin_eV": 0.89}, "structure": {"cell": {"a": 5.253, "b": 8.723, "c": 5.397, "beta": 91.58}, "sites": [["Sr", "2a", 0, 0, 0], ["Fe", "2b", 0, 0.6714, 0.5], ["Te", "2b", 0, 0.3326, 0.5], ["O", "4c", 0.1162, 0.507, 0.6988], ["O", "4c", 0.1811, 0.1975, 0.714], ["O", "4c", 0.1918, 0.8162, 0.6903]], "relaxed_in": "r²SCAN+U (U = 2.5 eV on Fe)", "starting_structure": "a calculated one from the Open Quantum Materials Database"}, "ground_state": {"method": "r²SCAN+U", "program": "dft", "energy_above_hull_meV_per_atom": 17, "magnetic_order": "ferromagnetic", "kind_of_order_is_decided_in_this_method": false}, "notes_on_the_results": {"notes": ["The gap of these bands, 0.49 eV, is well under HSE06's, 1.61, but HSE06 can overstate the gaps of such compounds, so either may be the nearer.", "The real crystal may be a metal, without these band edges.", "The remaining notes are on the crystal's structure and ground state.", "The magnetic order is undecided, since the lowest states are too close to rank with confidence.", "The gap depends on the order: in r²SCAN+U and on the same k-points, another state, with opposed spins and no net moment, has a gap that is 0.08 eV wider."], "on_the_method": {"known_error": "We have no test on magnets or on bands as narrow as its holes', whose masses depend strongly on the functional and the U, and whose real carriers often hop as small polarons."}}, "run_times": {"this_property": ["r²SCAN+U single point with band energies, 5 runs (9 atoms, 384 k-points, spin-polarised): from 17 s (bands at 30 k-points) to 46 s (bands at 320 k-points) on 16 vCPUs (AMD EPYC), summing to 2.7 min.", "BoltzTraP2, band interpolation and Boltzmann transport (9 atoms, 2 bands, 414 irreducible k-points): 7 s on 4 vCPUs (Intel Xeon).", "Together these used 44 vCPU-minutes."]}}